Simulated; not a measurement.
{"material": "HfO2 with La on 6.25% of the cation sites and F on 3.12% of the anion sites, stress-free", "series": ["Fluorite oxides with 2 La on cation sites and 2 F on anion sites, in a cell of 32 formula units, stress-free: the host changes", "HfO2 with 2 X on cation sites and 2 F on anion sites, in a cell of 32 formula units, stress-free: the element X changes", "HfO2 with n La on cation sites and n F on anion sites, in a cell of 32 formula units, stress-free: the number n changes", "HfO2 with 2 La on cation sites and 2 X on anion sites, in a cell of 32 formula units, stress-free: the element X changes"], "method": "Plane-wave PAW DFT in our DFT code, with static nuclei, in a neutral periodic cell of 32 formula units, Hf30La2O62F2. Structures were searched with the learned potential PET-MAD, which also proposed the steps, and relaxed on r²SCAN+rVV10's forces at the k-point (¼, ¼, ¼). Values in r²SCAN, PBEsol and LDA are each relaxed again in that functional, on its own lattice, and HSE06's are single points on the r²SCAN+rVV10 structures. Energies, gaps and charges are taken on four k-points that include Γ, after a search for lower electronic states, which also tries spin in the main method, and in the others if the gap is narrow. A gap is between the last filled and the first empty level there, a defect's included. The smooth cutoff is centred at 570 eV, or 510 eV in HSE06. The cell's edges are free and its angles held. The polar phase's long axis is a, its polar and spacer layers alternate along b, and its polar axis is c. Space groups are those of the pure oxides. The starting state was tested for a plateau by relaxing its atoms further, towards 0.001 eV/Å, and then its cell if they moved, and any fall of over 0.5 meV per formula unit was kept. The reversed states and any minimum on a route weren't tested so. The cations are in one fixed quasi-random arrangement. Coordinations are Hoppe's effective ones, with their weighted bond lengths. The dopants' and vacancies' sites aren't searched again in the reversed state, so it can differ in energy. Uniform reversal is a climbing elastic band on which the rows of anions along c are held in step, as is the ions' net shift along a and b. The atoms are otherwise free. A barrier is its top over the starting state. That top wasn't tested for a second unstable direction, so a lower way may lie beside it. The polarisation is half the charge that a reversal moves along c, by Berry phases. Those phases, and the images' and the reversed state's energies, are at (¼, ¼, ¼). The steepest slope is the field along c at which the band's own path would run downhill throughout. Nothing is relaxed in a field, so it only estimates the intrinsic coercive field. Real films switch by nuclei and moving walls, at lower fields. The free path holds no atoms, and its barrier depends on the cell's size. It was searched with PET-MAD, on which its way between the saddles rests. The other methods have only the saddle that is highest in the main one.", "known_errors": ["The checks against measurements give mean differences, for r²SCAN+rVV10 unless another method is named. Our marks were set beforehand. A value's is in brackets, and changes between compositions or stresses have to be within 50% of their size, with 80% going the right way.", "The polarisation by the tetragonal route, against spontaneous ones inferred from Y-doped HfO2 films: 12% off on 3 values (mark 20%). This met our marks.", "That polarisation, against √3 times the remanent one of (111) HfO2 films with Ce, Y or Zr: 2.1 times as large on 5 values (mark 20%); the changes are 46% off; 2 of 2 go the right way. This missed our marks. A remanent value counts only the part of a film that is polar and switches.", "The steepest slope of a uniform reversal's energy against its polarisation, on the route where it's least, against the coercive fields along c of (111) HfO2 films with Ce, Y or Zr: 7.7 times as large on 5 values (mark 50%). This missed our marks. Films switch by nuclei and moving walls.", "Barriers have no measured values. Other dopants weren't checked, nor the effects of vacancies or strain.", "VASP's r²SCAN+rVV10 differs by 4% on 22 barriers (of 74 meV per formula unit on average).", "In undoped crystals, on 24 barriers (of 106 meV per formula unit on average), the differences from the RPA are 5% for r²SCAN+rVV10, 7% for r²SCAN, 5% for PBEsol, 9% for LDA and 12% for HSE06.", "The free path is searched twice, the second time harder, and the lower sound one is kept. ", "Our DFT code warns that the Berry phases' mesh is coarse, but 2×2×4 k-points changed 15 polarisations by 0.3% at most.", "Another quasi-random arrangement of the dopants changed 48 uniform barriers by 11% on average, and 37 meV per formula unit at most."], "starting_state": {"r²SCAN+rVV10": {"a_b_c_A": [5.27, 5.063, 5.092], "volume_per_cation_site_A3": 33.97, "by_element": {"La": {"coordination": 6.9, "bond_A": 2.366, "bader_charge_e": 2.17}, "Hf": {"coordination": 6.7, "bond_A": 2.133, "bader_charge_e": 2.73}, "O": {"coordination": 3.4, "bond_A": 2.138, "bader_charge_e": -1.36}, "F": {"coordination": 2.8, "bond_A": 2.198, "bader_charge_e": -0.81}}, "mean_anion_shifts_from_fluorite_A": {"tetragonal_along_a": 0.351, "polar_along_c": 0.275, "antipolar_along_c": 0.276}}, "gap_eV": {"r²SCAN+rVV10": 4.87, "HSE06": 6.04}}, "uniform_reversal": {"by the tetragonal structure": {"motion": "The threefold oxygens go back through their fluorite sites, and the same layers end polar.", "barrier_meV_per_formula_unit": {"r²SCAN+rVV10": 68.6, "r²SCAN": 66.4, "PBEsol": 63.4, "LDA": 63.9, "HSE06": 64.2}, "polarisation_uC_per_cm2": {"r²SCAN+rVV10": 48.4, "r²SCAN": 46.6, "PBEsol": 48.7, "LDA": 50.9}, "steepest_slope_as_a_field_there_and_back_MV_per_cm": {"r²SCAN+rVV10": [15.8, 14.9], "r²SCAN": [15.7, 13.5], "PBEsol": [16.0, 14.3], "LDA": [15.2, 15.4]}, "reversed_state's_energy_meV_per_formula_unit": {"r²SCAN+rVV10": 14.5, "r²SCAN": 14.7, "PBEsol": 12.7, "LDA": 12.7}, "r²SCAN+rVV10": {"tetragonal_minimum": "a distorted one, in which only 40% of the Hf and Zr that could have eight bonds keep them", "anions'_mean_travel_against_the_cations_A": 0.547, "effective_charge_of_an_anion_over_that_travel_e": -1.87, "images": {"charge_switched_uC_per_cm2": [0.0, 7.7, 15.8, 23.5, 31.8, 44.0, 53.3, 61.4, 70.4, 77.3, 84.0, 90.6, 96.7], "energy_meV_per_formula_unit": [0.0, 12.8, 38.9, 61.0, 68.6, 61.4, 52.7, 60.0, 67.6, 61.7, 45.2, 24.6, 14.5], "largest_force_left_eV_per_A": 0.04}}, "top": {"r²SCAN+rVV10": {"a_b_c_A": [5.242, 5.092, 5.111], "volume_per_cation_site_A3": 34.11, "by_element": {"La": {"coordination": 7.6, "bond_A": 2.406, "bader_charge_e": 2.18}, "Hf": {"coordination": 6.2, "bond_A": 2.121, "bader_charge_e": 2.73}, "O": {"coordination": 3.1, "bond_A": 2.128, "bader_charge_e": -1.37}, "F": {"coordination": 3.0, "bond_A": 2.259, "bader_charge_e": -0.81}}, "mean_anion_shifts_from_fluorite_A": {"tetragonal_along_a": 0.305, "polar_along_c": 0.09, "antipolar_along_c": 0.054}}, "gap_eV": {"r²SCAN+rVV10": 5.09, "HSE06": 6.27}}}, "with the layers changing roles": {"motion": "The spacer layers turn polar as the polar ones turn into spacers. Halfway is the Pbcn structure, or the tetragonal one where the antipolar shift vanishes.", "barrier_meV_per_formula_unit": {"r²SCAN+rVV10": 80.8, "r²SCAN": 57.4, "PBEsol": 78.1, "HSE06": 47.4}, "HSE06_along_the_band": {"about": "The r²SCAN+rVV10 top is image 9, where the start is 0. HSE06 was run on each inner image whose r²SCAN+rVV10 energy over the start is positive and exceeds 80% of HSE06's at that top, and its highest counts as its top. Its own path wasn't relaxed.", "energy_by_image_meV_per_formula_unit": {"2": 22.7, "3": 30.5, "4": 23.6, "5": 8.6, "6": -1.2, "7": 11.1, "8": 28.4, "9": 42.2, "10": 47.4, "11": 35.9}}, "another_way": "In r²SCAN+rVV10 this band keeps an antipolar shift halfway, as the Pbcn structure does. A second band to the same state, begun by the tetragonal structure, has a barrier of 83.0 meV per formula unit.", "polarisation_uC_per_cm2": {"r²SCAN+rVV10": 49.2, "r²SCAN": 47.1, "PBEsol": 49.3, "LDA": 51.8}, "steepest_slope_as_a_field_there_and_back_MV_per_cm": {"r²SCAN+rVV10": [14.0], "r²SCAN": [16.2, 8.8], "PBEsol": [13.7, 9.1]}, "reversed_state's_energy_meV_per_formula_unit": {"r²SCAN+rVV10": 32.5, "r²SCAN": 31.6, "PBEsol": 31.8, "LDA": 33.6}, "no_field": "In LDA the band takes another way, or is too irregular for one.", "antipolar_shift_near_halfway_A": {"r²SCAN+rVV10": 0.39, "r²SCAN": 0.4, "PBEsol": 0.39, "LDA": 0.02}, "r²SCAN+rVV10": {"anions'_mean_travel_against_the_cations_A": 0.549, "effective_charge_of_an_anion_over_that_travel_e": -1.9, "images": {"charge_switched_uC_per_cm2": [0.0, 9.1, 19.0, 28.7, 37.4, 44.8, 49.5, 52.8, 57.2, 62.5, 74.9, 87.8, 98.4], "energy_meV_per_formula_unit": [0.0, 13.8, 42.7, 63.6, 69.9, 66.3, 63.9, 68.7, 77.0, 80.9, 70.6, 45.8, 32.5], "largest_force_left_eV_per_A": 0.04}}, "top": {"r²SCAN+rVV10": {"a_b_c_A": [5.517, 5.051, 5.147], "volume_per_cation_site_A3": 35.86, "by_element": {"La": {"coordination": 6.6, "bond_A": 2.374, "bader_charge_e": 2.19}, "Hf": {"coordination": 5.8, "bond_A": 2.088, "bader_charge_e": 2.73}, "O": {"coordination": 2.9, "bond_A": 2.094, "bader_charge_e": -1.37}, "F": {"coordination": 2.8, "bond_A": 2.235, "bader_charge_e": -0.81}}, "mean_anion_shifts_from_fluorite_A": {"tetragonal_along_a": 0.462, "polar_along_c": -0.08, "antipolar_along_c": 0.296}}, "gap_eV": {"r²SCAN+rVV10": 5.35, "HSE06": 6.54}}}, "across the cation planes": {"motion": "The threefold oxygens go on through a plane of cations, by the Pbcm structure. That moves charge the opposite way to the other two routes.", "barrier_meV_per_formula_unit": {"r²SCAN+rVV10": 165.8, "r²SCAN": 176.8, "PBEsol": 165.6, "LDA": 164.7, "HSE06": 193.3}, "polarisation_uC_per_cm2": {"r²SCAN+rVV10": 67.5, "r²SCAN": 68.7, "PBEsol": 67.4, "LDA": 67.2}, "steepest_slope_as_a_field_there_and_back_MV_per_cm": {"r²SCAN+rVV10": [17.8, 17.0], "r²SCAN": [18.5, 17.7], "PBEsol": [18.3, 17.5], "LDA": [19.2, 18.2]}, "reversed_state's_energy_meV_per_formula_unit": {"r²SCAN+rVV10": 7.1, "r²SCAN": 7.1, "PBEsol": 6.2, "LDA": 6.5}, "r²SCAN+rVV10": {"anions'_mean_travel_against_the_cations_A": 0.722, "effective_charge_of_an_anion_over_that_travel_e": -1.98, "images": {"charge_switched_uC_per_cm2": [0.0, 7.6, 18.0, 32.0, 48.6, 67.0, 85.8, 103.0, 116.9, 127.4, 135.0], "energy_meV_per_formula_unit": [0.0, 9.6, 42.1, 94.8, 145.1, 165.7, 145.5, 97.8, 48.2, 16.4, 7.1], "largest_force_left_eV_per_A": 0.04}}, "top": {"r²SCAN+rVV10": {"a_b_c_A": [5.289, 5.008, 5.032], "volume_per_cation_site_A3": 33.32, "by_element": {"La": {"coordination": 6.9, "bond_A": 2.382, "bader_charge_e": 2.16}, "Hf": {"coordination": 6.2, "bond_A": 2.116, "bader_charge_e": 2.72}, "O": {"coordination": 3.0, "bond_A": 2.11, "bader_charge_e": -1.36}, "F": {"coordination": 2.7, "bond_A": 2.244, "bader_charge_e": -0.82}}, "mean_anion_shifts_from_fluorite_A": {"tetragonal_along_a": 0.366, "polar_along_c": 0.627, "antipolar_along_c": 0.627}}, "gap_eV": {"r²SCAN+rVV10": 4.66, "HSE06": 5.69}}}}, "easiest_uniform_route": {"r²SCAN+rVV10": "by the tetragonal structure", "r²SCAN": "with the layers changing roles", "PBEsol": "by the tetragonal structure", "HSE06": "with the layers changing roles"}, "lowest_free_path_found": {"search": "PET-MAD relaxed 14 paths, towards 3 reversed states. The one that was kept, by its r²SCAN+rVV10 top, began as the route across the cation planes, taken by single rows of oxygen. It has 5 high summits in PET-MAD, of which r²SCAN+rVV10 refined 2.", "barrier_meV_per_formula_unit": {"r²SCAN+rVV10": 52.6, "r²SCAN": 56.8, "PBEsol": 51.6, "LDA": 51.0}, "PET-MAD": {"deepest_well_on_the_way_under_both_polar_states_meV_per_formula_unit": 10}, "r²SCAN+rVV10": {"barrier_eV_per_cell": 1.68, "barrier_over_the_lowest_uniform_one": 0.77, "rows_of_oxygen_at_the_top": {"under a fifth of the way": 0, "on their way": 2, "over four fifths of the way": 6}}, "top": {"r²SCAN+rVV10": {"a_b_c_A": [5.258, 5.04, 5.091], "volume_per_cation_site_A3": 33.72, "by_element": {"La": {"coordination": 6.8, "bond_A": 2.373, "bader_charge_e": 2.16}, "Hf": {"coordination": 6.7, "bond_A": 2.133, "bader_charge_e": 2.73}, "O": {"coordination": 3.3, "bond_A": 2.135, "bader_charge_e": -1.36}, "F": {"coordination": 2.5, "bond_A": 2.196, "bader_charge_e": -0.81}}, "mean_anion_shifts_from_fluorite_A": {"tetragonal_along_a": 0.314, "polar_along_c": 0.836, "antipolar_along_c": 0.831}}, "gap_eV": {"r²SCAN+rVV10": 4.8, "HSE06": 5.94}}}, "changes": {"from": "HfO2, stress-free", "the barrier to uniform reversal by the tetragonal structure, in meV per formula unit": {"r²SCAN+rVV10": -17.0, "r²SCAN": -18.2, "PBEsol": -16.4, "LDA": -15.0, "HSE06": -16.0, "methods_agree_on_the_sign": "yes"}, "the barrier to uniform reversal with the layers changing roles, in meV per formula unit": {"r²SCAN": -8.1, "HSE06": -4.6, "methods_agree_on_the_sign": "yes among these, but there is no value in LDA"}, "the barrier to uniform reversal across the cation planes, in meV per formula unit": {"r²SCAN+rVV10": -1.9, "r²SCAN": -5.2, "PBEsol": -4.9, "LDA": -1.5, "HSE06": -6.8, "methods_agree_on_the_sign": "too close to tell"}, "the barrier on the lowest free path found, in meV per formula unit": {"r²SCAN+rVV10": -8.3, "r²SCAN": -8.6, "PBEsol": -8.4, "LDA": -8.7, "methods_agree_on_the_sign": "yes"}, "the polarisation that reverses by the tetragonal structure, in μC/cm²": {"r²SCAN+rVV10": -5.5, "r²SCAN": -5.6, "PBEsol": -5.7, "LDA": -6.0, "methods_agree_on_the_sign": "yes"}, "the polarisation that reverses across the cation planes, in μC/cm²": {"r²SCAN+rVV10": -0.7, "r²SCAN": -0.6, "PBEsol": -0.3, "LDA": -0.2, "methods_agree_on_the_sign": "too close to tell"}}, "r²SCAN+rVV10_structure_at_the_top_by_the_tetragonal_structure": {"cell_A": [[10.483, 0.0, 0.0], [0.0, 10.185, 0.0], [0.0, 0.0, 10.223]], "fractional_positions": {"La": "0.0070 0.9976 0.0209; 0.2457 0.5229 0.2702", "Hf": "0.0115 0.0032 0.5082; 0.9997 0.2554 0.2600; 0.9931 0.2414 0.7633; 0.9935 0.4957 0.0062; 0.0016 0.4899 0.5165; 0.9778 0.7327 0.2663; 0.9938 0.7409 0.7625; 0.2556 0.0146 0.2744; 0.2418 0.9984 0.7532; 0.2640 0.2330 0.9955; 0.2579 0.2529 0.5147; 0.2411 0.4944 0.7714; 0.2615 0.7473 0.0053; 0.2431 0.7503 0.5301; 0.4961 0.9983 0.0104; 0.5069 0.9983 0.5150; 0.5066 0.2505 0.2702; 0.5025 0.2463 0.7592; 0.5034 0.5098 0.0036; 0.5018 0.5115 0.5171; 0.5090 0.7541 0.2709; 0.5044 0.7517 0.7573; 0.7441 0.0065 0.2620; 0.7522 0.9972 0.7634; 0.7453 0.2476 0.0091; 0.7513 0.2450 0.5071; 0.7376 0.5004 0.2508; 0.7470 0.4962 0.7541; 0.7541 0.7462 0.0056; 0.7628 0.7465 0.5125", "O": "0.1556 0.1508 0.1413; 0.1003 0.1337 0.3828; 0.1522 0.1249 0.6267; 0.1205 0.1368 0.8737; 0.0743 0.4081 0.1651; 0.1474 0.3842 0.4245; 0.0885 0.3840 0.6698; 0.1594 0.3861 0.9226; 0.1287 0.6855 0.1386; 0.0945 0.6418 0.4051; 0.1475 0.6234 0.6469; 0.0975 0.6218 0.8891; 0.1833 0.9086 0.4319; 0.0934 0.8763 0.6543; 0.1614 0.8730 0.8899; 0.4061 0.1378 0.1278; 0.3540 0.1517 0.3760; 0.4039 0.1244 0.6279; 0.3589 0.1043 0.8764; 0.4085 0.3871 0.3952; 0.3422 0.3657 0.6542; 0.4097 0.3568 0.8994; 0.4036 0.6429 0.1352; 0.3688 0.6616 0.4080; 0.3979 0.6171 0.6529; 0.3501 0.6031 0.8990; 0.3166 0.8987 0.1247; 0.4187 0.9090 0.3647; 0.3557 0.8713 0.6437; 0.4118 0.8525 0.8986; 0.6480 0.1402 0.1510; 0.6034 0.1238 0.3958; 0.6542 0.1288 0.6484; 0.5990 0.1321 0.8985; 0.5801 0.3912 0.1455; 0.6568 0.3652 0.3821; 0.5944 0.3787 0.6385; 0.6532 0.3823 0.8915; 0.6444 0.6332 0.1332; 0.6048 0.6168 0.3818; 0.6490 0.6253 0.6331; 0.6033 0.6301 0.8825; 0.5896 0.8900 0.1468; 0.6608 0.8672 0.3912; 0.6014 0.8784 0.6402; 0.6529 0.8818 0.8949; 0.8868 0.1273 0.1643; 0.8463 0.0972 0.4131; 0.9075 0.1019 0.6552; 0.8472 0.1189 0.8956; 0.8340 0.3715 0.1363; 0.9024 0.3560 0.4003; 0.8442 0.3604 0.6427; 0.9032 0.3605 0.8933; 0.8868 0.6160 0.1331; 0.8501 0.6106 0.3826; 0.8972 0.6127 0.6379; 0.8463 0.6079 0.8869; 0.8396 0.8602 0.1593; 0.9177 0.8498 0.4200; 0.8404 0.8531 0.6606; 0.8976 0.8480 0.8995", "F": "0.0742 0.9152 0.2273; 0.3407 0.3708 0.1313"}}, "notes_on_the_results": {"doubts": ["In LDA the band with the layers changing roles settled on another way than in r²SCAN+rVV10, so its top (76.6 meV per formula unit) isn't counted as this route's barrier."]}, "run_times": ["tighter r²SCAN+rVV10 relaxations of the phases in our DFT code, 15 runs (96 atoms): 57 to 620 s each on 8 vCPUs (AMD EPYC, Intel Xeon).", "one route's r²SCAN+rVV10 relaxations and elastic bands in our DFT code, with starts and steps from PET-MAD, 5 runs (96 atoms): 625 to 1,493 s each on 8 vCPUs (AMD EPYC, Intel Xeon).", "a search for paths with PET-MAD, and its r²SCAN+rVV10 saddles in our DFT code, 2 runs (96 atoms): 1,894 to 2,040 s each on 16 vCPUs (AMD EPYC, Intel Xeon).", "r²SCAN+rVV10 single points in our DFT code, with a search for lower electronic states and Bader charges (96 atoms): 6,023 s on 8 vCPUs (Intel Xeon).", "the phases, bands and saddle relaxed again in r²SCAN, in our DFT code, with steps from PET-MAD (96 atoms): 2,715 s on 8 vCPUs (Intel Xeon).", "tighter r²SCAN relaxations of the phases in our DFT code (96 atoms): 259 s on 8 vCPUs (AMD EPYC).", "r²SCAN single points in our DFT code, with a search for lower electronic states (96 atoms): 1,066 s on 8 vCPUs (Intel Xeon).", "the phases, bands and saddle relaxed again in PBEsol, in our DFT code, with steps from PET-MAD (96 atoms): 1,944 s on 8 vCPUs (Intel Xeon).", "tighter PBEsol relaxations of the phases in our DFT code (96 atoms): 525 s on 8 vCPUs (Intel Xeon).", "PBEsol single points in our DFT code, with a search for lower electronic states (96 atoms): 407 s on 8 vCPUs (Intel Xeon).", "the phases, bands and saddle relaxed again in LDA, in our DFT code, with steps from PET-MAD (96 atoms): 4,378 s on 8 vCPUs (Intel Xeon).", "tighter LDA relaxations of the phases in our DFT code (96 atoms): 465 s on 8 vCPUs (Intel Xeon).", "LDA single points in our DFT code, with a search for lower electronic states (96 atoms): 491 s on 8 vCPUs (Intel Xeon).", "HSE06 single points in our DFT code, with a search for lower electronic states (96 atoms): 11,316 s on 16 vCPUs (Intel Xeon).", "r²SCAN+rVV10 single points in our DFT code, with a search for lower electronic states and Berry phases (96 atoms): 2,222 s on 8 vCPUs (AMD EPYC).", "r²SCAN single points in our DFT code, with a search for lower electronic states and Berry phases (96 atoms): 3,537 s on 8 vCPUs (Intel Xeon).", "PBEsol single points in our DFT code, with a search for lower electronic states and Berry phases (96 atoms): 958 s on 8 vCPUs (Intel Xeon).", "LDA single points in our DFT code, with a search for lower electronic states and Berry phases (96 atoms): 1,410 s on 8 vCPUs (Intel Xeon).", "r²SCAN+rVV10 single points in our DFT code, with a search for lower electronic states, 3 runs (96 atoms): 254 to 366 s each on 8 vCPUs (AMD EPYC, Intel Xeon).", "HSE06 single points in our DFT code, with a search for lower electronic states (96 atoms): 96 s on one H100."]}